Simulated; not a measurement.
{"material": "amorphous SiO₂/largely crystalline HfO₂ with an oxide layer of 75% Sc and 25% Bi", "family": "dipole layers between amorphous silica and largely crystalline hafnia", "design": {"dopant": "Bi", "codopant": "Sc", "share": 75}, "added_cations_1e14_per_cm2": {"Bi": 1.81, "Sc": 5.44}, "method": "Learned potentials made this structure. NEP89 quenched the two films, and PET-MAD relaxed them, and then, with every mass set to 25 u, melted the middle of the stack at 5000 K, held it at 3200 K for 4.5 ps, cooled it to 1400 K in 9 ps and then to 100 K, and relaxed it. r²SCAN at 500 eV (PAW, Γ point, dipole correction) then relaxed it for up to 12 steps, towards 0.12 eV/Å. Atoms tagged 0 stayed where the potentials put them, and those tagged 2 moved as one body. The undoped stacks' and crystalline oxides' values were calculated beforehand in the DFT code, with the same PAW files. A threshold shift is the vacuum step of a blank, which is the same stack with a layer of HfO₂, less this stack's.", "check_against_measurements": "This method missed its check: for six elements, differences between mean shifts were 0.32 V off, where 0.25 was allowed and predicting no change gives 0.44. That supports a large change's direction, and not its size. The other quantities are unchecked. No measured shift was compared for Bi. Measured with Sc alone, in other stacks: −0.05 V for a whole film of its oxide, with fixed charge taken out (Adachi et al., ECS Transactions 11(4), 157, 2007).", "limits": "There is no silicon channel, gate metal or fixed charge, and the layer was put at the interface by hand. The potentials have no explicit long-range electrostatics. PET-MAD's energies favour large dipoles more than r²SCAN's do, so it probably exaggerates differences between layers. The slab's free faces can set its gap. The melt's height is fixed by an assumed volume for each oxide, which the added thickness mostly repeats.", "note": "This is one small glass. Its step scatters from glass to glass by 0.6 to 1.2 V, depending on the layer, so only the mean of many is a prediction. A state's shares are as the DFT code divides it among the atoms, and another division would give other shares.", "zero_of_the_shifts": "The blank only adds HfO₂ to HfO₂, which should shift nothing, yet its vacuum step lies 0.26 ± 0.05 V from that of the stack with no layer, for an unknown cause. So the zero of these shifts is unsure by about that much, and those from the blank were mostly more negative than the measured ones.", "threshold_shift_of_all_cells_V": {"mean": -0.292, "standard_error": 0.066, "cells": 126, "mean_from_the_stack_with_no_layer": -0.022}, "r2SCAN": {"vacuum_step_hafnia_less_silica_eV": -1.694, "slab_gap_eV": 3.895, "highest_filled_state_shares": {"O": 0.95, "Si": 0.03, "Hf": 0.0, "Bi": 0.0, "Sc": 0.02}, "lowest_empty_state_shares": {"O": 0.41, "Si": 0.0, "Hf": 0.56, "Bi": 0.02, "Sc": 0.01}, "threshold_shift_V": -0.082, "largest_force_left_eV_per_angstrom": 0.25, "dopants": {"Bi": {"effective_coordination_number": 4.35, "oxygen_bond_angstrom": 2.248, "share_of_its_oxygens_on_Si": 0.44, "share_of_its_oxygens_on_Hf": 0.67}, "Sc": {"effective_coordination_number": 5.0, "oxygen_bond_angstrom": 2.104, "share_of_its_oxygens_on_Si": 0.52, "share_of_its_oxygens_on_Hf": 0.56}}, "Si_O_Si_bridges": 39, "oxygens_on_one_Si": 18, "O_O_bonds": 0}, "structure_from_the_learned_potentials": {"cell_angstrom": [10.5, 10.5, 29.0], "elements": "O O Si O Si Si Si O O O O Si O O O O O O O Si O Si O Si O Si Si O O Si O Si O O O O O Si O O Si O Si Si O O Si O O O O Si Si O O O Si O Si O O O O O O O O Si O Si Si O O O O O Hf O O Hf Hf Hf O O Hf O O O O O Hf O O Hf Hf Hf Hf O O O O O Hf O Hf O O O Hf O O O O O O O Hf Hf Hf Hf Hf O Hf Hf O O O O O O Hf O O Hf O O O Hf O O Hf O O O Bi Sc O O Sc O O O O Sc O Sc O O Sc O O Bi O Sc", "tags": "10101110010010010110101010010010010000111011101000000100111001110110001011212111111121122221121212111121122121122222111111212111111121111221111111111111111111111111", "positions_angstrom": [[3.442, 1.193, 9.834], [4.858, 1.587, 7.516], [5.117, 7.083, 9.394], [4.294, 5.002, 6.594], [0.417, 3.575, 11.612], [2.979, 0.239, 11.095], [0.868, 5.933, 16.42], [9.667, 4.363, 5.998], [8.791, 8.791, 8.142], [1.773, 2.94, 12.095], [9.619, 6.216, 7.662], [8.195, 3.984, 6.619], [3.461, 7.513, 13.102], [8.882, 0.385, 5.047], [7.023, 5.058, 6.263], [10.252, 3.18, 10.149], [2.601, 3.229, 5.782], [1.614, 7.757, 11.557], [7.779, 2.562, 10.52], [2.325, 1.642, 5.883], [1.919, 5.1, 15.474], [7.65, 1.052, 5.893], [1.381, 0.026, 11.299], [9.894, 7.629, 8.398], [3.669, 9.259, 10.889], [5.708, 5.776, 6.851], [1.197, 8.036, 6.122], [0.602, 5.193, 11.492], [0.794, 8.129, 7.72], [0.125, 5.529, 6.568], [6.218, 8.165, 9.929], [8.999, 10.402, 8.148], [2.305, 1.253, 7.486], [4.734, 5.554, 14.589], [0.942, 1.291, 5.141], [7.701, 0.554, 7.445], [5.988, 5.991, 8.439], [3.509, 1.893, 8.393], [6.743, 0.164, 10.983], [9.823, 7.016, 12.551], [6.258, 4.916, 14.606], [0.524, 9.231, 5.27], [6.85, 8.988, 11.227], [3.246, 7.815, 11.502], [9.765, 3.259, 12.779], [8.339, 3.732, 8.216], [9.417, 1.803, 13.44], [3.242, 3.494, 8.403], [4.696, 9.592, 6.959], [5.389, 7.23, 6.189], [7.774, 2.646, 5.84], [4.857, 0.524, 6.258], [4.173, 8.086, 6.867], [8.656, 5.187, 10.545], [3.883, 7.493, 8.361], [3.593, 0.827, 5.274], [8.732, 3.704, 9.808], [7.074, 6.311, 14.44], [9.837, 6.188, 11.152], [1.544, 5.079, 7.228], [6.196, 0.616, 5.36], [9.092, 0.812, 12.159], [3.666, 0.864, 12.449], [10.089, 7.323, 9.975], [0.556, 6.672, 5.502], [9.129, 0.441, 9.648], [6.473, 3.72, 13.595], [10.387, 0.167, 5.627], [2.803, 8.039, 6.006], [2.924, 4.26, 6.998], [8.136, 0.993, 10.814], [10.269, 0.291, 7.238], [5.113, 2.763, 20.607], [8.469, 1.187, 21.001], [6.095, 4.535, 22.129], [2.574, 0.61, 15.297], [1.82, 6.281, 23.106], [5.032, 6.275, 20.588], [1.823, 6.744, 17.495], [1.618, 6.083, 19.455], [6.287, 5.811, 17.932], [3.593, 1.009, 16.964], [3.956, 8.217, 15.557], [8.483, 8.027, 21.169], [9.505, 1.032, 22.884], [7.003, 4.016, 18.734], [10.208, 0.599, 16.993], [6.093, 1.034, 22.136], [8.291, 2.782, 23.23], [3.15, 8.033, 23.067], [6.983, 6.287, 21.511], [4.346, 5.892, 17.316], [3.883, 2.869, 14.659], [1.82, 9.778, 23.11], [4.082, 8.035, 21.241], [6.984, 2.784, 21.511], [1.778, 2.804, 19.317], [8.289, 6.277, 23.226], [10.494, 6.91, 15.462], [7.518, 6.329, 19.58], [10.244, 9.348, 19.215], [10.473, 4.891, 17.271], [9.507, 4.533, 22.871], [5.889, 7.845, 17.903], [5.268, 7.658, 14.16], [3.146, 1.031, 23.057], [0.068, 2.775, 22.168], [4.649, 9.942, 17.712], [6.983, 9.785, 21.514], [8.509, 4.402, 21.054], [10.151, 6.605, 19.288], [8.289, 9.779, 23.237], [0.068, 6.28, 22.17], [0.067, 9.778, 22.179], [6.093, 8.034, 22.138], [0.78, 4.528, 23.944], [4.096, 4.505, 21.206], [4.104, 1.031, 21.217], [6.574, 9.763, 17.058], [9.12, 4.738, 19.008], [3.725, 4.346, 16.009], [7.457, 1.017, 17.775], [9.505, 8.033, 22.88], [8.692, 7.991, 18.991], [3.148, 4.534, 23.056], [2.58, 6.285, 21.271], [3.127, 1.068, 19.227], [0.527, 4.333, 19.825], [6.696, 8.767, 15.296], [6.324, 4.368, 16.174], [3.79, 8.003, 17.462], [2.564, 9.831, 21.234], [0.78, 1.033, 23.953], [9.165, 0.679, 18.913], [5.022, 9.772, 20.702], [4.181, 6.707, 10.694], [0.588, 1.184, 19.676], [1.819, 2.78, 23.104], [0.779, 8.027, 23.951], [7.581, 9.7, 19.505], [1.675, 9.944, 19.323], [3.016, 4.549, 19.396], [8.142, 6.238, 17.229], [2.656, 2.747, 21.252], [5.924, 1.678, 13.875], [10.427, 9.185, 11.776], [0.297, 1.322, 14.224], [5.603, 1.02, 15.983], [0.896, 10.138, 15.546], [4.409, 2.884, 17.396], [1.858, 2.598, 17.272], [9.363, 2.773, 18.377], [8.434, 8.841, 11.39], [2.433, 1.841, 13.578], [0.578, 9.024, 13.853], [6.396, 2.64, 17.343], [5.997, 8.562, 12.543], [8.49, 8.842, 17.143], [8.396, 7.44, 15.629], [2.861, 8.017, 19.454], [8.172, 1.758, 14.471], [10.325, 2.654, 16.402], [2.148, 9.674, 17.391], [1.173, 7.178, 13.492]]}, "structure_after_r2SCAN": {"cell_angstrom": [10.5, 10.5, 29.0], "elements": "O O Si O Si Si Si O O O O Si O O O O O O O Si O Si O Si O Si Si O O Si O Si O O O O O Si O O Si O Si Si O O Si O O O O Si Si O O O Si O Si O O O O O O O O Si O Si Si O O O O O Hf O O Hf Hf Hf O O Hf O O O O O Hf O O Hf Hf Hf Hf O O O O O Hf O Hf O O O Hf O O O O O O O Hf Hf Hf Hf Hf O Hf Hf O O O O O O Hf O O Hf O O O Hf O O Hf O O O Bi Sc O O Sc O O O O Sc O Sc O O Sc O O Bi O Sc", "tags": "10101110010010010110101010010010010000111011101000000100111001110110001011212111111121122221121212111121122121122222111111212111111121111221111111111111111111111111", "positions_angstrom": [[3.45, 1.16, 9.804], [4.858, 1.587, 7.516], [5.139, 7.076, 9.348], [4.294, 5.002, 6.594], [0.402, 3.592, 11.608], [3.024, 0.128, 10.977], [1.148, 5.587, 16.042], [9.667, 4.363, 5.998], [8.791, 8.791, 8.142], [1.778, 2.948, 12.009], [9.619, 6.216, 7.662], [8.195, 3.984, 6.619], [3.378, 7.384, 12.918], [8.882, 0.385, 5.047], [7.023, 5.058, 6.263], [10.227, 3.231, 10.149], [2.601, 3.229, 5.782], [1.569, 7.699, 11.331], [7.721, 2.561, 10.422], [2.325, 1.642, 5.883], [2.145, 4.702, 15.107], [7.65, 1.052, 5.893], [1.47, 0.058, 11.441], [9.894, 7.629, 8.398], [3.613, 9.15, 10.674], [5.708, 5.776, 6.851], [1.197, 8.036, 6.122], [0.54, 5.235, 11.558], [0.794, 8.129, 7.72], [0.125, 5.529, 6.568], [6.254, 8.17, 9.794], [8.999, 10.402, 8.148], [2.305, 1.253, 7.486], [4.824, 5.314, 14.052], [0.942, 1.291, 5.141], [7.701, 0.554, 7.445], [5.988, 5.991, 8.439], [3.509, 1.893, 8.393], [6.686, 0.168, 10.772], [9.693, 7.019, 12.527], [6.352, 4.678, 13.954], [0.524, 9.231, 5.27], [6.844, 9.018, 11.076], [3.202, 7.722, 11.335], [9.779, 3.277, 12.784], [8.339, 3.732, 8.216], [9.359, 1.836, 13.441], [3.242, 3.494, 8.403], [4.696, 9.592, 6.959], [5.389, 7.23, 6.189], [7.774, 2.646, 5.84], [4.857, 0.524, 6.258], [4.173, 8.086, 6.867], [8.578, 5.172, 10.551], [3.883, 7.493, 8.361], [3.593, 0.827, 5.274], [8.695, 3.706, 9.797], [7.18, 6.073, 13.823], [9.729, 6.179, 11.143], [1.544, 5.079, 7.228], [6.196, 0.616, 5.36], [8.814, 0.911, 12.207], [3.804, 0.704, 12.298], [10.011, 7.299, 9.972], [0.556, 6.672, 5.502], [9.159, 0.463, 9.649], [6.499, 3.448, 12.967], [10.387, 0.167, 5.627], [2.803, 8.039, 6.006], [2.924, 4.26, 6.998], [8.078, 1.012, 10.745], [10.269, 0.291, 7.238], [5.266, 2.412, 20.132], [8.601, 0.821, 20.559], [6.228, 4.165, 21.671], [2.645, 0.453, 15.046], [1.953, 5.911, 22.648], [5.175, 5.91, 20.164], [2.093, 6.458, 17.052], [1.805, 5.747, 18.993], [6.612, 5.451, 17.315], [3.852, 0.765, 16.662], [4.197, 8.009, 15.236], [8.604, 7.642, 20.699], [9.638, 0.662, 22.425], [7.539, 3.64, 17.876], [10.518, 0.339, 16.732], [6.226, 0.664, 21.678], [8.424, 2.412, 22.772], [3.282, 7.663, 22.609], [7.116, 5.917, 21.052], [4.608, 5.595, 16.881], [4.005, 2.577, 14.197], [1.953, 9.408, 22.651], [4.235, 7.668, 20.821], [7.116, 2.413, 21.053], [1.705, 2.447, 18.992], [8.422, 5.907, 22.768], [10.748, 6.513, 15.071], [7.684, 5.896, 19.083], [10.405, 8.96, 18.739], [10.807, 4.603, 17.019], [9.64, 4.163, 22.412], [6.185, 7.52, 17.471], [5.37, 7.416, 13.802], [3.278, 0.66, 22.598], [0.201, 2.404, 21.709], [4.894, 9.643, 17.376], [7.116, 9.414, 21.056], [8.608, 4.013, 20.607], [10.308, 6.302, 18.833], [8.422, 9.408, 22.778], [0.2, 5.91, 21.712], [0.2, 9.408, 21.721], [6.226, 7.664, 21.679], [0.913, 4.158, 23.485], [4.21, 4.142, 20.726], [4.238, 0.674, 20.748], [6.795, 9.466, 16.622], [9.37, 4.403, 18.667], [4.015, 4.046, 15.622], [7.762, 0.721, 17.315], [9.638, 7.663, 22.421], [8.822, 7.63, 18.437], [3.28, 4.164, 22.597], [2.73, 5.936, 20.824], [3.272, 0.721, 18.802], [0.713, 4.11, 19.646], [6.9, 8.422, 14.873], [6.429, 4.157, 15.532], [4.072, 7.69, 17.118], [2.729, 9.442, 20.803], [0.913, 0.663, 23.494], [9.383, 0.297, 18.545], [5.172, 9.408, 20.26], [4.236, 6.634, 10.636], [0.786, 0.691, 19.472], [1.952, 2.41, 22.646], [0.912, 7.657, 23.493], [7.749, 9.348, 19.032], [1.848, 9.546, 18.907], [3.129, 4.175, 18.934], [8.356, 6.083, 16.612], [2.785, 2.385, 20.807], [5.665, 1.437, 13.326], [10.447, 9.102, 11.773], [0.267, 1.139, 13.968], [5.773, 0.615, 15.505], [1.098, 9.79, 15.393], [4.823, 2.573, 16.851], [2.17, 2.329, 16.991], [9.973, 2.419, 18.22], [8.417, 8.92, 11.339], [2.303, 1.562, 13.306], [0.617, 8.791, 13.692], [6.897, 2.257, 16.402], [5.898, 8.619, 12.322], [8.757, 8.605, 16.616], [8.618, 7.236, 14.988], [3.054, 7.662, 19.035], [8.325, 1.962, 14.672], [10.664, 2.389, 16.103], [2.363, 9.267, 16.995], [1.25, 6.897, 13.237]]}, "run_times": ["melt and quench of 2 cells with the learned potential PET-MAD, 64 runs (164 atoms): 3,296 to 5,388 s each on 4 vCPUs (AMD EPYC).", "r²SCAN relaxation, 126 runs (164 atoms): 92 to 1,962 s each on 16 vCPUs (AMD EPYC, Intel Xeon).", "HSE06 single point, 4 runs (164 atoms): 405 to 858 s each on 16 vCPUs (AMD EPYC, Intel Xeon)."]}